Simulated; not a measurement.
{"formula": "AgAlO2", "space_group": "R-3m", "property": "point defect", "of": {"defect": "interstitial Al"}, "method": {"name": "r²SCAN supercell at one k-point, searched from several starting structures in PBEsol, corrected for its size, and set against HSE06's band edges", "program": "VASP 6.6.1, with our DFT code for the band edges and the permittivity, and pydefect 0.10.1 for the correction", "known_error": "This sort of defect wasn't checked systematically, but donors' levels deeper than 0.1 eV were 0.4 eV from measured ones on average, and anion vacancies' 0.6 eV; formation energies were 0.5 eV off for Schottky and Frenkel pairs, nearly all in halides, and a like calculation of neutral oxygen vacancies was 0.8 eV off."}, "notes": ["Charges from +3 to +1 were calculated, in a supercell of 72 atoms whose images lie 9.5 Å apart. There, at one mean-value k-point, away from Γ, VASP relaxed six defect structures with PBEsol, and then, with r²SCAN, the best at each charge that the defect held. A relaxation stops, often at its first step in the second functional, once it is predicted to gain under 4 meV more in the first or 8 meV in the second, and that gain is counted. One that runs out of steps may have up to 50 meV left. The size correction (after Kumagai and Oba) uses a static permittivity of 8.1 to 11.0 by axis.", "The remaining notes are on the crystal's structure and ground state.", "r²SCAN puts Cu's and Ag's filled d levels too high, so such a compound's gap is typically 0.8 to 1.5 eV too narrow, and can close."], "caution": "Some of these results are doubtful; see the notes after them.", "values": {"host_band_gap_eV": 2.8, "stable_charges": [3, 2, 1, 0], "further_charges_may_be_stable": true, "transition_levels": [{"charges": "+3/+2", "above_valence_band_eV": 0.65, "below_conduction_band_eV": 2.16}, {"charges": "+2/+1", "above_valence_band_eV": 1.15, "below_conduction_band_eV": 1.65}, {"charges": "+1/0", "above_valence_band_eV": null, "below_conduction_band_eV": null}], "formation_energy_with_fermi_level_at_valence_band_top_eV": {"+3": 4.49, "+2": 5.13, "+1": 6.28, "0": null}, "formation_energy_with_fermi_level_in_mid_gap_eV": 7.68, "growth_for_these_energies": {"chemical_potentials_from_elements_at_0_K_eV": {"Al": -6.9}, "in_equilibrium_with": ["elemental Ag", "solid Al₂O₃ from the Materials Project"]}, "unpaired_electrons": {"+3": 0, "+2": 1, "+1": 0}, "capture_of_a_carrier": {"charge_before": 2, "captures": "electron", "zero_phonon_line_eV": 1.65, "relaxation_energy_eV": 0.46, "mean_phonon_energy_meV": 49, "huang_rhys_factor": null, "classical_barrier_to_nonradiative_capture_eV": 0.78, "emission_peak_if_radiative_eV": 1.2, "emission_width_at_300_K_eV": 0.41}}, "structure": {"cell": {"a": 2.88, "c": 18.39}, "sites": [["Ag", "3a", 0, 0, 0], ["Al", "3b", 0, 0, 0.5], ["O", "6c", 0, 0, 0.1148]], "relaxed_in": "r²SCAN", "starting_structure": "a calculated one from the Materials Cloud three-dimensional crystals database, as copied in the data set Massive Atomic Diversity"}, "ground_state": {"method": "r²SCAN", "program": "our DFT code", "energy_above_hull_meV_per_atom": 0, "magnetic_order": "none"}, "notes_on_the_results": {"notes": ["Aligned by the mean electrostatic potential, HSE06's valence-band top lies 0.72 eV below r²SCAN's, and its conduction-band bottom 0.23 eV above r²SCAN's, whose gap is 1.86 eV with the supercell's settings. Unless it is said below, a deep level stays put while those edges move, so its depth changes by that edge's shift.", "The level (+1/0) isn't settled: at a charge of 0, its electron might trap itself in so polar a crystal, and no distortion that would trap it was calculated. It isn't known whether the defect can turn negative.", "At a charge of +3, it has 3 O at 1.76 Å. At a charge of +2, with one unpaired electron and 73% of the atoms' spin on three Ag, one Al and four O, it has 3 O at 1.78 Å. At a charge of +1, it has 3 O at 1.79 Å.", "By these energies the crystal can't form from O₂ at 1000 K and 1 bar (−1.10 eV for O), so the growth that needs the least of that gas is taken, whether or not it is the best. From its element at 0 K, whatever else that would form, it costs 6.90 eV less.", "At a charge of +2 the defect can capture an electron from the conduction-band bottom, which frees 1.65 eV. The atoms then move, by 3.8 amu^½ Å in mass-weighted distance, and give 0.46 eV to phonons, so the emission peaks at 1.20 eV. Of that relaxation, 0.17 eV is the correction for the cell's size, mostly for the ions' polarisation beyond it. The motion and its forces are only those within the cell. By the forces that set off that motion, the phonons' mean energy is 49 meV, and so the Huang–Rhys factor is 9.3. That makes the band 0.35 eV wide at half its height in the cold, and 0.41 eV at 300 K. The two states' parabolas cross 0.78 eV up, which is the classical barrier to capture without light. Any error in HSE06's gap passes into these energies. Stiff modes rule the phonons' mean energy, and far softer ones the atoms' motion, so that Huang–Rhys factor can't be trusted. In our tests in GaN, this method's emission peaks were 0.15 to 0.9 eV too low.", "These further numbers aren't settled. With a calculated band mass of 0.52 free-electron masses, a hydrogen-like model would bind the electron at a charge of 0 by roughly 0.072 eV.", "These numbers aren't settled, and are only for information. With the Fermi level at the valence-band top, the formation energy came out at 9.01 eV or less at a charge of 0. A bound isn't a run's energy, but that of the next charge with a weakly bound carrier added.", "The size correction reaches 2.5 eV, so the energy at a charge of +3 is less sure. The level (+3/+2) lies inside r²SCAN's own valence band, and would leave the gap if it moved with that edge to HSE06's. Each charge's spin was chosen in PBEsol, at a k-point that splits degenerate levels, so a higher one may be the true one. Only its likeliest places were calculated, so a lower one may have been missed. Only the nearest neighbours are listed, so longer bonds may be left out. HSE06 often makes so wide a gap too narrow, by a few tenths of an eV or, in the widest, by over 2 eV, so levels may lie further from one edge or both than is given, and one just inside the true gap may be missed. The edges' error also passes into the formation energies of charged states, and of those with a shallow or localised carrier."]}, "run_times": {"this_property": ["Our DFT code, r²SCAN single point (4 atoms, 256 k-points): 3 s on 4 vCPUs (AMD EPYC).", "Our DFT code, HSE06 single point with band energies (4 atoms, 256 k-points, bands at 2 k-points): 15 s on 16 vCPUs (AMD EPYC).", "Our DFT code, r²SCAN single point with band energies (4 atoms, 400 k-points, bands at 4 k-points): 5 s on 4 vCPUs (AMD EPYC).", "Our DFT code, r²SCAN DFPT Γ-point phonons, permittivity and Born charges with their ground state (4 atoms, 256 k-points, 256-point k-mesh for the density and further k-points of its own for the field's response): 12 s on 4 vCPUs (AMD EPYC).", "pydefect, finite-size charge corrections, 11 runs: 2 to 3 s each on 4 vCPUs, summing to 24 s.", "Its runs, timed or not, include those on the perfect crystal, and any on an element, but not those behind its hull of competing phases."]}}